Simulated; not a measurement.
{"formula": "K4AuI3", "space_group": "Cmmm", "property": "relaxed structure and formation energy", "method": {"name": "r²SCAN+rVV10", "program": "our DFT code"}, "notes": ["A learned potential took the relaxation's first steps, and DFT finished it. No distortion of lower symmetry was looked for, except any that an order of spins or orbitals brings, so the crystal may be unstable against one.", "The values with spin–orbit coupling rest on a further run, with no atom moved. All the others leave it out. In our tests on six compounds, our DFT code and VASP differed by 0.01 eV per atom on average in the coupling's effect on the formation energy.", "The hull is built from a list of measured and predicted phases of these elements, in the same method. Most of those were relaxed by a learned potential and then loosely by DFT, which in a few left the potential's cell as it was.", "In our tests the cohesive energies of 22 transition metals missed by 0.4 eV per atom on average, and a compound carries its elements' errors in proportion.", "A label such as K1 counts that element's sites, in the structure's order.", "The formation energy is relative to bcc K, fcc Au and solid I₂.", "Our list of phases has no other structure of this formula, so none was compared.", "In our tests on compounds of Rh, Ir, Pd, Pt or Au with oxygen or a halogen, the gap in r²SCAN+rVV10 was typically 30 to 50% narrower than HSE06's, which may itself be too wide."], "structure": {"cell": {"a": 9.771, "b": 13.82, "c": 4.888}, "sites": [["K", "4g", 0.2586, 0, 0], ["K", "4j", 0, 0.2546, 0.5], ["Au", "2c", 0.5, 0, 0.5], ["I", "2d", 0, 0, 0.5], ["I", "4e", 0.25, 0.25, 0]], "relaxed_in": "r²SCAN+rVV10", "before_relaxation": {"source": "a calculated one from the Alexandria database", "space_group": "Cmmm", "cell": {"a": 10.027, "b": 14.169, "c": 5.004}, "sites": [["K", "4g", 0.2557, 0, 0], ["K", "4j", 0, 0.2532, 0.5], ["Au", "2c", 0.5, 0, 0.5], ["I", "2d", 0, 0, 0.5], ["I", "4e", 0.25, 0.25, 0]]}}, "values": {"formation_energy_eV_per_atom": -1.297, "energy_above_hull_meV_per_atom": 41, "cohesive_energy_eV_per_atom": 2.78, "band_gap_eV": 3.46, "gap_is_direct": true, "least_direct_gap_eV": 3.46, "density_g_per_cm3": 3.69, "volume_Å3_per_atom": 41.25, "magnetic_order": "none", "formation_energy_with_spin_orbit_eV_per_atom": -1.269, "band_gap_with_spin_orbit_eV": 3.37, "least_direct_gap_with_spin_orbit_eV": 3.37, "dimensions_of_bonding": 3, "is_polar": false, "nearest_neighbours_Å": {"K–Au": 3.39, "K–I": 3.46}, "neighbours": {"K1": "2 Au at 3.40 Å and 4 I (2 at 3.46 and 2 at 3.52 Å)", "K2": "1 Au at 3.39 Å and 5 I (4 at 3.46 and 1 at 3.52 Å)", "Au": "6 K (2 at 3.39 and 4 at 3.40 Å) [octahedron]", "I1": "6 K at 3.52 Å", "I2": "6 K at 3.46 Å"}, "lowest_mixture_of_other_formulas": [{"formula": "KI", "space_group": "Fm-3m", "share_of_atoms": 0.75, "formation_energy_eV_per_atom": -1.693, "structure_is_from": "the Materials Project"}, {"formula": "K3Au2", "space_group": "C2/c", "share_of_atoms": 0.125, "formation_energy_eV_per_atom": -0.233, "structure_is_from": "our own calculations"}, {"formula": "K2Au3", "space_group": "Immm", "share_of_atoms": 0.125, "formation_energy_eV_per_atom": -0.31, "structure_is_from": "the Materials Project"}], "energy_above_that_mixture_meV_per_atom": 41}, "notes_on_the_results": {"notes": ["The relaxed crystal is itself among the listed phases, one from Alexandria.", "No moments survive from a start with parallel spins.", "The band gap is direct, at the zone-boundary point k = (0, 0, 0.5). Here k is in the reciprocal axes of the conventional cell."], "on_the_method": {"known_error": "On compounds with a large volume per atom in our tests, it missed measured formation enthalpies by 0.06 eV per atom and volumes by 1.7% on average. Its competing phases and elements may have used any of our builds. Put on one zero, their energies agreed within 0.13 meV per atom in nine of ten, but about one magnetic run in fifty ended in another state."}}, "run_times": {"relaxation_and_ground_state": ["The learned potential PET-MAD, first guess at the structure, which DFT may not use (8 atoms): 14 s on 4 vCPUs (Intel Xeon).", "Our DFT code, r²SCAN+rVV10 single point, 2 runs (8 atoms): 8 s (16 k-points) and 16 s (32 k-points, spin-polarised) on 4 vCPUs (Intel Xeon).", "Our DFT code, r²SCAN+rVV10 relaxation (8 atoms, 32 k-points, 5 steps): 20 s on 4 vCPUs (Intel Xeon).", "Our DFT code, r²SCAN+rVV10 relaxation (8 atoms, 120 k-points, 2 steps): 4 s on 16 vCPUs (AMD EPYC).", "Our DFT code, r²SCAN+rVV10 single point with band energies, 2 runs (8 atoms, 32 k-points): 17 s (bands at 20 k-points) and 20 s (bands at 46 k-points) on 4 vCPUs (Intel Xeon).", "Our DFT code, r²SCAN+rVV10+SOC single point with band energies (8 atoms, 16 k-points, bands at 8 k-points): 13 s on 16 vCPUs (Intel Xeon).", "Together these used 11 vCPU-minutes."]}}